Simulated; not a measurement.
{"film": "amorphous InGaZnO₄ of low density (5.24 g/cm³)", "defect": "one added H", "method": "Plane-wave PAW DFT in VASP 6.6.1, with the potentials In_d, Ga_d_GW, Zn, O and H, at 450 eV, in a periodic amorphous cell of about 72 metal atoms, made self-consistent at the one k-point (¼, ¼, ¼). Each run begins with a rough one in PBEsol, which in a charged cell gives a BRMIX warning, as it starts from neutral atoms. Every run is a single point at a structure that r²SCAN relaxed in our DFT code, in a cell that a learned potential had quenched. A defect's structure is a minimum from a search about one site. It needn't be the lowest there, nor its charge the stable one. The cell has one defect for about 100 O, and a uniform background cancels any charge. Its O are matched to the perfect film's by the least movement, which also names any vacant site, and a distance from the defect is from the nearest of that site and its H. r²SCAN and LAK are meta-GGAs, and HSE06 is a screened hybrid. A shift is a core electron's binding energy, as XPS sees it, less its element's mean in the perfect cell. An initial-state shift has no hole, and is that of the depth of r²SCAN's 1s level, for the metals too. A shift with the hole comes from the cost in total energy of taking an electron from one atom's O 1s, In 3d, Ga 2p or Zn 2p shell and out of the cell, while the valence electrons relax, without spin, and the atoms and the other core electrons are held. That cost less the 1s level's depth is set against its mean over eight O, or two atoms of that metal, drawn at random from the perfect cell, and the difference is added to the initial-state shift. A defect's cell is aligned with the perfect one on the levels of the half of the atoms that lie furthest from the defect. The atoms described are any hydroxyl's O, the nearest metal to any H on metal and, where electrons are trapped, the nearby metal or pair of metals whose spheres gain most s electrons in r²SCAN. Beside an H, those must also match the metals that hold the electrons in our DFT code. If that leaves no O or no metal, the most changed one is added, which is that within 4 Å whose 1s level the defect moves most, up or down. In, Ga and Zn count as bonded to O within 2.65, 2.35 and 2.5 Å, and to H within 2.45, 2.2 and 2.25, and H to O within 1.3.", "film's_making": "The film is modelled by 8 cubic, periodic and stoichiometric cells of 168 atoms, with no surface and no hydrogen of their own. A learned potential cooled each from a melt, at 10 K/ps from 1,900 to 700 K, in a swollen box that it then released, which left it less dense, with wider voids. r²SCAN relaxed the cells to zero pressure, though a cube keeps a shear stress of about 1 GPa, and aged them: it put a vacancy (neutral, and +2) or a proton at each O, or a hydride beside each metal atom, relaxed, undid that and relaxed again, and kept any form that was over 0.04 eV lower with no O–O or metal–metal bond. A wider search can still find lower ones. A sputtered or ALD film isn't made so, and its structure may differ.", "known_errors": "An initial-state shift can have the wrong sign beside a defect: in our first 450 or so defects, r²SCAN's hole added 0.4 to 1.0 eV at a hydroxyl, and took 0.3 to 1.0 eV from a metal with trapped electrons, 0.2 ± 0.1 from a hydride's metal and 0.1 ± 0.2 from an O beside a vacancy. Beside a charged defect that was alone, with no free carriers, the shifts would be roughly 0.2 eV higher for each positive charge and lower for each negative one, which can be 100% of them, and that isn't added. The few drawn atoms leave the zero of the shifts with a hole unsure by about 0.04 eV, or 8% of a shift of 0.5 eV. In five defects' cells, a cutoff of 600 eV or four k-points moved r²SCAN's shifts by at most 0.01 eV, or 2% of their mean size. Between gases, such shifts were within about 5% of those of PySCF with all electrons, though each metal had only two or three gases. No larger cell was tried, and no second code has repeated a film.", "lab_check": "Against hydroxyls' measured O 1s shifts in eight crystalline hydroxides and oxyhydroxides, r²SCAN's were 14% (0.16 eV) off on average, mostly too small, which passes our bar of 25%. LAK's and HSE06's were 12% off. In amorphous InGaZnO₄, ZnGa₂O₄ and ZnAl₂O₄, seven separations of O 1s from a metal's line, less the same in that metal's own oxide, were 92% (0.23 eV) off in r²SCAN, which misses that bar, though the sources themselves scatter by 0.1 to 0.3 eV. The shifts of metal–metal bonds in GaSe and InSe had the right sign and were 33% too small, but are too few for a test. No shift at a vacancy or a hydride was checked.", "series": "XPS shifts: added H atoms in amorphous InGaZnO₄ of low density (5.24 g/cm³)", "cell": {"name": "cell 7, site 163", "atoms_with_no_defect": "In24 Ga24 Zn24 O96", "side_Å": 13.43, "film's_density_g/cm³": 5.24}, "charge": "+1", "hydrogen_is": "a hydroxyl", "atoms_within_4_Å_of_the_defect_or_described_below,_by_their_numbers_in_this_cell,_xyz_in_Å": "H 168: 0.00 0.00 0.00; O 125: 0.63 -0.74 -0.07; O 112: -1.11 1.99 0.55; Zn 61: 1.27 -0.76 -1.93; In 8: -0.26 -2.60 0.41; O 79: 1.04 0.49 2.40; O 132: 1.96 2.03 0.10; In 21: 2.70 0.23 0.91; O 107: -1.18 -1.29 -2.32; O 82: 0.68 1.02 -2.66; In 0: 0.59 2.63 1.51; Ga 35: -2.50 1.27 1.49; Ga 34: -0.34 -0.43 3.19; Ga 45: -1.08 0.50 -3.01; O 166: -0.54 -2.11 2.45; O 75: -3.27 -0.04 0.52; O 163: 3.14 -0.39 -1.22; Zn 54: 1.36 2.64 -1.69; O 88: -2.31 1.50 -2.17; O 165: -2.21 -2.85 -0.06; Zn 56: -1.62 3.02 -1.15; O 130: -2.02 0.34 3.02; Ga 29: -2.63 -2.34 -1.78", "atoms": [{"line": "O 1s of atom 125", "is": "a hydroxyl's O", "neighbours_(and_how_many_O_each_metal_has)": "Zn at 1.97 Å (4 O), In at 2.12 Å (4 O), In at 2.49 Å (6 O); H at 0.975 Å", "from_the_defect_Å": 0.97, "in_the_perfect_film": "Zn at 1.87 Å (4 O), In at 2.00 Å (4 O), In at 2.16 Å (6 O)", "moved_from_there_Å": 0.23, "initial-state_shift_in_r²SCAN_eV": 1.38, "of_which_the_change_from_the_perfect_film_eV": 1.99, "shift_with_the_hole_eV": {"r²SCAN": 1.9, "LAK": 2.06, "HSE06": 1.94}}, {"line": "In 3d of atom 8", "is": "the most changed metal within 4 Å", "neighbours": "O at 2.01, 2.02, 2.11 and 2.12 Å; nearest metal Ga at 3.24 Å", "from_the_defect_Å": 2.64, "in_the_perfect_film": "O at 2.00, 2.05, 2.06 and 2.14 Å; nearest metal Zn at 3.19 Å", "moved_from_there_Å": 0.11, "initial-state_shift_in_r²SCAN_eV": 0.64, "of_which_the_change_from_the_perfect_film_eV": 0.62, "shift_with_the_hole_eV": {"r²SCAN": 0.65, "LAK": 0.67, "HSE06": 0.76}}], "other_atoms_within_4_Å": {"columns": "the atom (and its neighbours), its distance from the defect in Å, its initial-state shift in r²SCAN, and the change in that from the perfect film, in eV", "rows": ["O 112 (InGaZn) 2.35 0.22 0.26", "Zn 61 (4 O) 2.43 0.55 0.44", "O 79 (In3Ga) 2.66 0.30 0.10", "O 132 (In2Zn) 2.82 -0.38 0.17", "In 21 (6 O) 2.86 0.40 0.45", "O 107 (InGa2) 2.90 0.34 0.09", "O 82 (InGaZn2) 2.93 0.14 0.11", "In 0 (5 O) 3.09 -0.10 0.15", "Ga 35 (4 O) 3.18 0.03 0.08", "Ga 34 (4 O) 3.23 0.41 0.15", "Ga 45 (4 O) 3.24 0.04 0.08", "O 166 (In2Ga) 3.28 0.77 0.20", "O 75 (InGaZn) 3.31 -0.07 0.07", "O 163 (In2GaZn) 3.39 0.88 0.36", "Zn 54 (4 O) 3.42 0.17 0.10", "O 88 (InGaZn) 3.51 0.12 0.06", "O 165 (InGaZn) 3.60 0.33 0.20", "Zn 56 (4 O) 3.61 0.03 0.13", "O 130 (Ga3) 3.65 0.71 0.07", "Ga 29 (4 O) 3.95 0.15 0.07"]}, "initial-state_shifts_in_r²SCAN_of_the_cell's_95_O_other_than_a_hydroxyl's": {"mean_change_from_the_perfect_film_of_the_11_within_4_Å_eV": 0.15, "greatest_eV": {"here": 0.88, "at_the_same_sites_in_the_perfect_film": 0.86}, "number_over_+0.8_eV": {"here": 2, "at_the_same_sites_in_the_perfect_film": 1}}, "rough_addition_to_the_shifts_beside_the_defect_if_it_were_alone,_with_no_background_or_free_carriers,_as_a_point_charge_in_the_film's_calculated_static_permittivity_eV": 0.25, "mean_seconds_for_one_hole_on_16_vCPUs,_with_the_last_two_starting_from_r²SCAN's_orbitals": {"the start in PBEsol": 264, "r²SCAN": 442, "LAK": 538, "HSE06": 2543}, "run_times": ["r²SCAN ground state, with core levels and field gradients, in VASP, 2 runs (168 to 169 atoms): 525 to 657 s each on 16 vCPUs (AMD EPYC).", "single points with a core hole in r²SCAN, then LAK, then HSE06, in VASP, 2 runs (169 atoms): 3,635 to 3,940 s each on 16 vCPUs (AMD EPYC, Intel Xeon).", "LAK ground state, with core levels and field gradients, in VASP (169 atoms): 818 s on 16 vCPUs (Intel Xeon).", "HSE06 ground state, with core levels and field gradients, in VASP (169 atoms): 3,167 s on 16 vCPUs (Intel Xeon)."]}